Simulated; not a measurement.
{"formula": "Ba3Mg4Ga4", "space_group": "Immm", "property": "orbital make-up of the electronic states", "method": {"name": "r²SCAN, with Löwdin's projections of the states", "program": "our DFT code", "known_error": "In our tests on 61 crystals, our DFT code and VASP agreed within 0.05 eV on a centre and 1 point on a share nine times in ten, but another choice of orbitals often changes a share by 10 to 60% of itself, and typically moves a centre by 0.1 eV, or by 0.3 for an early metal's d and 0.7 for a metal's p."}, "notes": ["Our DFT code projects the states on free atoms' orbitals, made orthogonal by Löwdin's method, and our own script averages over energy, so counts and shares are approximate."], "caution": "Some of these results are doubtful; see the notes after them.", "values": {"filled_shells": null, "shares_at_the_fermi_level_percent": null}, "structure": {"cell": {"a": 4.813, "b": 4.806, "c": 28.157}, "sites": [["Ba", "2a", 0, 0, 0], ["Ba", "4j", 0.5, 0, 0.1498], ["Mg", "4i", 0, 0, 0.25], ["Mg", "4j", 0.5, 0, 0.4017], ["Ga", "4i", 0, 0, 0.4549], ["Ga", "4j", 0.5, 0, 0.3037]], "relaxed_in": "r²SCAN", "starting_structure": "a calculated one from the Alexandria database"}, "ground_state": {"method": "r²SCAN", "program": "our DFT code", "energy_above_hull_meV_per_atom": 59, "magnetic_order": "ferromagnetic"}, "notes_on_the_results": {"notes": ["A run for this analysis departs from the ground state's: a moment differs by 0.40 μB. So one of the two isn't converged, or they are in different states. For that reason its figures, which follow, don't count as the crystal's values. Filled states per atom, of the shells that this analysis covers, with their centre, and in brackets their mean energies around the 10% and the 90% mark: Ba 5p, 6.0 electrons at −13.77 eV (−13.88 to −13.64); Ga 4s, 1.6 electrons at −5.87 eV (−6.99 to −2.81); Ga 4p, 3.3 electrons at −1.31 eV (−3.82 to −0.21). Energies are from the Fermi level, and states are counted down to −17 eV. A shell may have gaps between its marks, and a little weight in a distant band can pull either one far out.", "A run for this analysis departs from the ground state's: a moment differs by 0.40 μB. So one of the two isn't converged, or they are in different states. For that reason its figures, which follow, don't count as the crystal's values. States at the Fermi level, per eV and per atom of each element: Ba 5d 0.679, Ga 4s 0.020 and Ga 4p 0.885. So the states there are 32% Ba 5d, 1% Ga 4s, 56% Ga 4p and 11% in other orbitals. The d shell of Ba is wide enough to take in part of its neighbours' states, so its share can be too high. All the states, of both spins, per eV and atom: 0.575 at the Fermi level. Below it they average 0.784 over 0.3 eV and 0.668 over 1.5 eV, and above it 0.630 and 0.459. Within 1.5 eV of the Fermi level, and averaged over about 0.1 eV, that density is highest (0.88) at −0.50 eV, and stays above half of that from −1.33 to +0.78 eV. It is lowest (0.24) at the upper end of that range.", "The remaining notes are on the crystal's structure and ground state.", "DFT often gives a metal weak moments that the real one lacks, so this one's may not be real.", "In its magnetic order, a distortion shifts atoms by up to 0.02 Å, which is averaged out in the structure that is given."]}, "run_times": {"this_property": ["Our DFT code, r²SCAN single point with density of states, 4 runs (22 atoms, 256 k-points, 1,372-point k-mesh for the density of states, spin-polarised): 14 to 18 min each on 16 vCPUs (AMD EPYC), summing to 65 min.", "Our DFT code, r²SCAN single point with density of states, 4 runs (22 atoms, 726 k-points, 1,372-point k-mesh for the density of states, spin-polarised): 28 to 35 min each on 32 vCPUs (AMD EPYC), summing to 2.1 h.", "Together these used 83 vCPU-hours.", "Of these, the runs added for the analysis of the shells (methods run: r²SCAN) used 44 vCPU-hours.", "Of these, the runs added for the analysis of the Fermi level (methods run: r²SCAN) used 39 vCPU-hours.", "A calculation may also rest on runs that weren't added for it."]}}